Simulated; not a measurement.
{"formula": "La8IrSe4S3", "space_group": "R-3m", "property": "surface energy and work function", "of": {"face": "(0 0 0 1)", "terminations": ["half a plane of Se, with 4 La at 1.86 Å beneath it as cut", "half a plane of Se, with 4 La at 1.86 Å beneath it as cut"]}, "method": {"name": "r²SCAN+rVV10 on a slab", "program": "dft", "known_error": "In our r²SCAN tests, work functions were 0.2 eV too low on average and up to 0.7 (37 faces of 16 crystals), and five elements' mean surface energies within 21% of measurement; compounds' are untested."}, "notes": ["The surface stress is rough: in our test on one face of a metal, it went from 0.8 to 1.9 N/m with the mesh and the thickness.", "The cut leaves half of one plane on each side, and a face that ends in a whole plane can have very different values.", "The cut breaks 19.4 La–Se (3.05 to 3.12 Å) bonds per nm², for the two new faces together.", "The slab's two sides end in the same planes, but their atoms may lie differently, so its energy and stress are their means, and any pair of numbers has one for each.", "The slab is bare and stoichiometric. A learned potential (PET-OMat) chose its cut and starting positions, from which r²SCAN+rVV10 relaxed it, with its middle held. A reconstruction may have been missed, and no other thickness was tried.", "The values leave out spin–orbit coupling."], "structure": {"cell": {"a": 8.461, "c": 20.969}, "sites": [["La", "6c", 0, 0, 0.2546], ["La", "18h", 0.1632, 0.8368, 0.0776], ["Ir", "3a", 0, 0, 0], ["Se", "3b", 0, 0, 0.5], ["Se", "9d", 0.5, 0, 0.5], ["S", "9e", 0.5, 0, 0]], "relaxed_in": "r²SCAN+rVV10", "starting_structure": "a calculated one from the Alexandria database", "slab": {"atoms": 32, "thickness_A": 14.0, "surface_cell": {"a": 8.46, "b": 8.46, "gamma": 120.0}}}, "values": {"mean_surface_energy_J_per_m2": 1.3, "work_function_eV": [4.23, 4.15], "mean_tensile_surface_stress_averaged_over_directions_N_per_m": -0.1, "outer_atoms_move_out_from_slab_middle_A": [{"Se": -0.14}, {"Se": {"least": -0.28, "greatest": -0.14}}]}, "ground_state": {"method": "r²SCAN+rVV10", "program": "dft", "energy_above_hull_meV_per_atom": 0, "magnetic_order": "none"}, "notes_on_the_results": {"notes": ["Another cut of this face gives 1.47 J/m², as the mean of its two sides."]}, "run_times": {"this_property": ["The learned potential PET-OMat, first guess at the structure, which DFT may not use (16 atoms): 12 s on 4 vCPUs (AMD EPYC).", "The learned potential PET-OMat, screening and relaxations of candidate slabs, 3 runs (at most 112 atoms): from 45 s (1 face) to 2.9 min (13 faces) on 16 vCPUs, summing to 4.5 min.", "r²SCAN+rVV10 relaxation in a fixed cell, 5 runs (32 atoms, 25 k-points, cell with vacuum): from 49 s (5 steps) to 3.6 min (6 steps) on 16 vCPUs, summing to 8.1 min.", "r²SCAN+rVV10 single point, 8 runs: from 27 s (16 atoms, 490 k-points) to 79 s (32 atoms, 49 k-points, cell with vacuum) on 16 vCPUs (AMD EPYC), summing to 6.9 min.", "Together these used 5.2 vCPU-hours.", "These runs were for 5 cuts of its faces together."]}}